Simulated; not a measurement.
{"formula": "Cu2GaBS4", "space_group": "I-4", "property": "phonon spectrum", "method": {"name": "harmonic phonons by finite displacements in r²SCAN", "program": "The DFT code for the forces and phonopy 4.13 for the interpolation, with our own scripts for the force constants and sums", "known_error": "In our tests of r²SCAN on insulators without moments, the highest optical frequency at Γ, without any longitudinal shift, was typically 1.3% from the measured one (91 crystals) and the entropy at 298 K 1.2% (62), with nine in ten within about 6 and 4%, but one soft polar mode was 30% too low."}, "notes": ["The force constants are from frozen waves at 10 distinct wavevectors, on a superlattice that is at least 14 Å across.", "The LO–TO splitting is from Born charges and ε∞ found by perturbation theory with r²SCAN.", "The optical frequencies at Γ are without the shift of the longitudinal modes.", "The sums over the modes are given whether or not the crystal survives to each temperature, and leave out anharmonicity and thermal expansion.", "An instability between the calculated wavevectors could be missed, as could a weak one to a uniform strain.", "The Debye temperature is that of a Debye spectrum with the same mean frequency, and can lie far from the usual one, which rests on the sound waves.", "The dispersion's lines are in the reciprocal axes of the conventional cell, and run from Γ up to the wave that doubles the primitive cell. A point with * is interpolated, which is least sure for the lowest branches, and can make a real mode imaginary. At ζ = 0 the longitudinal modes have their shift for that direction.", "Wavevectors q are in the reciprocal axes of the conventional cell.", "The remaining notes are on the crystal's structure and ground state.", "r²SCAN puts Cu's and Ag's filled d levels too high, so such a compound's gap is typically 0.6 to 1.1 eV too narrow, and can close."], "structure": {"cell": {"a": 5.138, "c": 9.851}, "sites": [["Cu", "2a", 0, 0, 0], ["Cu", "2c", 0, 0.5, 0.25], ["Ga", "2b", 0, 0, 0.5], ["B", "2d", 0, 0.5, 0.75], ["S", "8g", 0.2185, 0.2778, 0.8627]], "relaxed_in": "r²SCAN", "starting_structure": "a calculated one from the Open Quantum Materials Database"}, "values": {"has_imaginary_modes": false, "highest_frequency_cm-1": 629, "optical_frequencies_at_gamma_cm-1": [89, 89, 115, 124, 147, 147, 221, 221, 258, 302, 302, 323, 331, 338, 378, 378, 402, 402, 593, 599, 599], "highest_longitudinal_frequency_at_gamma_cm-1": 621, "frequencies_at_zone_boundary_cm-1": {"q = (1/2, 0, 1/2)": [80, 84, 98, 103, 107, 121, 134, 144, 157, 208, 231, 266, 289, 296, 309, 327, 339, 376, 387, 394, 408, 583, 614, 624], "q = (1/2, 1/2, 0)": [80, 86, 89, 89, 95, 102, 128, 143, 162, 223, 237, 264, 286, 292, 294, 332, 347, 369, 384, 396, 415, 605, 610, 629], "q = (0, 0, 1)": [83, 83, 93, 93, 103, 106, 134, 134, 165, 231, 231, 251, 291, 291, 302, 317, 366, 374, 374, 380, 416, 619, 620, 620]}, "dispersion_cm-1": {"(ζ, 0, 0)": {"ζ = 0": [0, 0, 0, 89, 89, 115, 124, 147, 148, 221, 232, 258, 302, 303, 323, 331, 338, 378, 385, 402, 403, 593, 599, 621], "ζ = 1/4*": [53, 61, 87, 89, 96, 117, 123, 144, 148, 217, 231, 261, 291, 299, 318, 331, 340, 379, 385, 399, 406, 586, 605, 622], "ζ = 1/2": [82, 88, 92, 100, 112, 122, 132, 145, 151, 209, 232, 265, 289, 298, 309, 327, 341, 374, 387, 394, 408, 583, 615, 624], "ζ = 3/4*": [85, 89, 92, 103, 104, 109, 135, 138, 161, 216, 233, 261, 289, 295, 312, 315, 353, 370, 379, 389, 412, 601, 621, 623], "ζ = 1": [83, 83, 93, 93, 103, 106, 134, 134, 165, 231, 231, 251, 291, 291, 302, 317, 366, 374, 374, 380, 416, 619, 620, 620]}, "(ζ, ζ, 0)": {"ζ = 0": [0, 0, 0, 89, 89, 115, 124, 147, 148, 221, 232, 258, 302, 303, 323, 331, 338, 378, 385, 402, 403, 593, 599, 621], "ζ = 1/8*": [32, 43, 70, 90, 93, 116, 124, 144, 149, 222, 227, 260, 296, 300, 321, 334, 337, 377, 386, 400, 406, 590, 601, 622], "ζ = 1/4": [59, 76, 88, 93, 115, 117, 127, 135, 152, 217, 229, 264, 285, 294, 314, 335, 339, 371, 393, 395, 409, 587, 610, 622], "ζ = 3/8*": [78, 87, 87, 92, 102, 111, 126, 143, 158, 220, 234, 266, 281, 292, 303, 332, 345, 368, 389, 396, 413, 596, 616, 624], "ζ = 1/2": [80, 86, 89, 89, 95, 102, 128, 143, 162, 223, 237, 264, 286, 292, 294, 332, 347, 369, 384, 396, 415, 605, 610, 629]}, "(0, 0, ζ)": {"ζ = 0": [0, 0, 0, 89, 89, 115, 126, 147, 147, 221, 221, 274, 302, 302, 323, 331, 338, 378, 378, 403, 409, 599, 599, 617], "ζ = 1/4*": [32, 32, 48, 90, 90, 115, 125, 146, 146, 222, 222, 271, 300, 300, 319, 330, 342, 377, 377, 397, 412, 602, 602, 617], "ζ = 1/2": [59, 59, 87, 91, 91, 113, 130, 142, 142, 226, 226, 264, 297, 297, 311, 327, 351, 376, 376, 390, 415, 609, 609, 618], "ζ = 3/4*": [77, 77, 92, 92, 100, 109, 137, 137, 152, 229, 229, 256, 293, 293, 305, 320, 360, 375, 375, 384, 416, 617, 617, 618], "ζ = 1": [83, 83, 93, 93, 103, 106, 134, 134, 165, 231, 231, 251, 291, 291, 302, 317, 366, 374, 374, 380, 416, 619, 620, 620]}}, "density_of_states": {"bin_width_cm-1": 40, "percent_of_modes": [0, 4, 21, 12, 1, 8, 4, 13, 8, 13, 4, 0, 0, 0, 3, 9]}, "mean_frequency_cm-1": 277, "mean_frequency_by_element_cm-1": {"Cu": 124, "Ga": 184, "B": 557, "S": 307}, "debye_temperature_of_the_mean_frequency_K": 532, "widest_gap_cm-1": 165, "branch_groups": [{"branches": 9, "range_cm-1": [0, 165], "kinetic_energy_percent": {"Cu": 59, "Ga": 24, "S": 16}}, {"branches": 2, "range_cm-1": [208, 237], "kinetic_energy_percent": {"S": 73, "Cu": 14}}, {"branches": 1, "range_cm-1": [251, 274], "kinetic_energy_percent": {"S": 70, "Cu": 12, "Ga": 10}}, {"branches": 9, "range_cm-1": [280, 416], "kinetic_energy_percent": {"S": 88}}, {"branches": 3, "range_cm-1": [581, 629], "kinetic_energy_percent": {"B": 86, "S": 14}}], "zero_point_energy_meV_per_atom": 51.6, "vibrational_free_energy_meV_per_atom": {"50 K": 51, "100 K": 49, "200 K": 36, "298 K": 14, "600 K": -91, "1000 K": -287}, "vibrational_entropy_J_per_K_mol_atoms": {"50 K": 2.1, "100 K": 7.3, "200 K": 17.2, "298 K": 25.0, "600 K": 40.8, "1000 K": 53.1}, "isochoric_heat_capacity_J_per_K_mol_atoms": {"50 K": 4.7, "100 K": 10.6, "200 K": 17.8, "298 K": 20.9, "600 K": 23.8, "1000 K": 24.5}, "isochoric_specific_heat_at_298_K_J_per_g_K": 0.499, "mean_on_site_force_constant_N_per_m": {"Cu": 72, "Ga": 184, "B": 209, "S": 200}, "rms_displacement_along_one_axis_at_298_K_Å": {"Cu": 0.107, "Ga": 0.083, "B": 0.081, "S": 0.078}, "rms_displacement_along_one_axis_at_0_K_Å": {"Cu": 0.05, "Ga": 0.041, "B": 0.058, "S": 0.046}, "rms_displacement_by_axis_at_298_K_Å": {"Cu": {"c": 0.108, "perpendicular to c": 0.106}, "Ga": {"c": 0.081, "perpendicular to c": 0.084}, "B": {"c": 0.081, "perpendicular to c": 0.081}, "S": {"c": 0.08, "perpendicular to c": 0.077}}}, "ground_state": {"method": "r²SCAN", "program": "dft", "energy_above_hull_meV_per_atom": 9, "magnetic_order": "none"}, "notes_on_the_results": {"notes": ["The zone's boundary is listed only where a wave doubles the cell. The softest mode there has 57% of its kinetic energy on Cu, 22% on S and 20% on Ga. Cu moves furthest."]}, "run_times": {"this_property": ["r²SCAN single point, 15 runs (8 atoms, 256 k-points): 12 to 27 s each on 4 vCPUs (AMD EPYC), summing to 6.0 min.", "r²SCAN single point, 117 runs: from 10 s (16 atoms, 128 k-points) to 36 s (32 atoms, 64 k-points) on 16 vCPUs (AMD EPYC), summing to 42 min.", "r²SCAN DFPT permittivity and Born charges with their ground state (8 atoms, 128 k-points, further k-points of its own for the field's response): 11 s on 16 vCPUs (AMD EPYC).", "phonopy, phonon spectrum and thermal properties from given force constants (8 atoms): 3 s on 4 vCPUs (AMD EPYC).", "phonopy, phonon density of states from given force constants (8 atoms): 2 s on 4 vCPUs (AMD EPYC).", "phonopy, phonon dispersion from given force constants (8 atoms): 2 s on 4 vCPUs (AMD EPYC).", "Together these used 12 vCPU-hours."]}}